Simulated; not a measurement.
{"series": "Competing phases: rutile TiO₂ with n times 1 Ca for Ti and 1 O vacancy, in the lowest arrangement found, stress-free", "what_changes": "the share", "about": "These values are gathered from the members' own records, and the series may have further members that aren't given here. A pair of members is compared in the methods that have both. The methods disagree on it if two put it in opposite orders, each by more than any stated margin, and it's otherwise too close to tell if one is within that margin. Signs are counted likewise. A percentage is null where the mean size is within the margin. Agreement between methods doesn't show that they're right.", "quantities": [{"quantity": "the anatase phase's energy over the rutile one's, in meV per formula unit", "methods_and_checks": [{"for": ["n = 0"], "about": "DFT in VASP at 0 K, in small ordered cells, from structures that the learned potential PET-MAD proposed. Each functional has its own relaxations, but for HSE06, which is on the r²SCAN+rVV10 structures. Of the checks against measurements that bear on such cells, r²SCAN+rVV10 passed none and missed 1, as the members' records say. Every method here puts undoped anatase, brookite and α-PbO₂-type TiO₂ below rutile, though all three are measured to lie above it."}, {"for": ["n = 1 in 16 formula units, Ti₁₅CaO₃₁", "n = 1 in 12 formula units, Ti₁₁CaO₂₃", "n = 1 in 8 formula units, Ti₇CaO₁₅", "n = 2 in 8 formula units, Ti₆Ca₂O₁₄"], "about": "DFT in VASP at 0 K, in small ordered cells, from structures that the learned potential PET-MAD proposed. Each functional has its own relaxations, but for HSE06, which is on the r²SCAN+rVV10 structures. Of the checks against measurements that bear on such cells, r²SCAN+rVV10 passed none and missed 1, as the members' records say. A doped cell is one arrangement in one shape of cell, either of which can decide the sign of a change. Every method here puts undoped anatase, brookite and α-PbO₂-type TiO₂ below rutile, though all three are measured to lie above it."}], "members": [{"member": "n = 0", "r²SCAN+rVV10": -4.3, "PBEsol": -62.8, "LDA": -34.6, "HSE06": -91.3}, {"member": "n = 1 in 16 formula units, Ti₁₅CaO₃₁", "note": "The rutile cell ends in another form in PBEsol than in r²SCAN+rVV10 and the LDA, so their values are for different structures, in which some distances differ by about 1.2 Å or more, even at one volume. ", "r²SCAN+rVV10": -26.1, "PBEsol": -83.4, "LDA": -53.2, "HSE06": -118.4}, {"member": "n = 1 in 12 formula units, Ti₁₁CaO₂₃", "note": "The rutile cell is partly rebuilt, since its framework has 2 bonds that the ideal phase lacks. ", "r²SCAN+rVV10": -51.8, "PBEsol": -107.6, "LDA": -74.9, "HSE06": -149.3}, {"member": "n = 1 in 8 formula units, Ti₇CaO₁₅", "note": "The rutile cell ends in another form in the LDA than in r²SCAN+rVV10 and PBEsol, so their values are for different structures, in which some distances differ by about 1.1 Å or more, even at one volume. The anatase cell ends in another form in PBEsol than in r²SCAN+rVV10 and the LDA, so their values are for different structures, in which some distances differ by about 1.5 Å or more, even at one volume. From some starts the learned potential relaxed the anatase cell into another structure, which it put about 65 meV per formula unit lower, so that cell is probably only metastable. The anatase cell may be better seen as another phase, since in r²SCAN+rVV10 2 of its Ti's octahedra have twisted into trigonal prisms. The anatase cell may be better seen as another phase, since in the LDA 1 of its Ti's octahedra has twisted into a trigonal prism. The anatase cell is partly rebuilt, since in r²SCAN+rVV10 and the LDA its framework has 6 bonds that the ideal phase lacks. The anatase cell is at the edge of what counts as that phase, since in r²SCAN+rVV10 and the LDA its bonds or its shape have changed by more than the search itself allowed. The functionals end in different forms of the anatase cell, whose framework's bonds number 49 in r²SCAN+rVV10, 45 in PBEsol and 49 in the LDA. HSE06's energy for the anatase cell isn't for the form that r²SCAN+rVV10 kept, but for another of that functional's relaxed forms, which HSE06 puts 86 meV per formula unit lower.", "r²SCAN+rVV10": -57.4, "PBEsol": -74.5, "LDA": -74.3, "HSE06": -100.5}, {"member": "n = 2 in 8 formula units, Ti₆Ca₂O₁₄", "note": "As the cell repeats, its added Ca atoms form endless sheets of sites under 4.7 Å apart. From some starts the learned potential relaxed the rutile cell into another structure, which it put about 171 meV per formula unit lower, so that cell is probably only metastable. The rutile cell is partly rebuilt, since its framework has 2 bonds that the ideal phase lacks. The anatase cell ends in a different form in each functional, so their values are for different structures, in which some distances differ by about 1.7 Å or more, even at one volume. From some starts the learned potential relaxed the anatase cell into another structure, which it put about 76 meV per formula unit lower, so that cell is probably only metastable. The anatase cell is partly rebuilt, since in r²SCAN+rVV10 and the LDA its framework has 4 bonds that the ideal phase lacks. The anatase cell is partly rebuilt, since in PBEsol its framework has 2 bonds that the ideal phase lacks. The anatase cell is at the edge of what counts as that phase, since in r²SCAN+rVV10 its bonds or its shape have changed by more than the search itself allowed. HSE06's energy for the anatase cell isn't for the form that r²SCAN+rVV10 kept, but for another of that functional's relaxed forms, which HSE06 puts 38 meV per formula unit lower.", "r²SCAN+rVV10": -172.6, "PBEsol": -165.8, "LDA": -151.3, "HSE06": -214.0}], "agreement": {"margin": 1.5, "all methods": {"on_each_member's_sign": {"agree": 5, "disagree": 0}, "on_each_pair's_order": {"agree": 8, "disagree": 2}}, "PBEsol against r²SCAN+rVV10": {"on_each_member's_sign": {"agree": 5, "disagree": 0}, "on_each_pair's_order": {"agree": 8, "disagree": 2}, "mean_difference": -36.4, "mean_absolute_difference_as_percent_of_the_mean_size": 62.6, "mean_absolute_difference_in_changes_between_members_as_percent_of_their_mean_size": 46.4}, "LDA against r²SCAN+rVV10": {"on_each_member's_sign": {"agree": 5, "disagree": 0}, "on_each_pair's_order": {"agree": 9, "disagree": 0, "too_close_to_tell": 1}, "mean_difference": -15.2, "mean_absolute_difference_as_percent_of_the_mean_size": 38.0, "mean_absolute_difference_in_changes_between_members_as_percent_of_their_mean_size": 30.8}, "HSE06 against r²SCAN+rVV10": {"on_each_member's_sign": {"agree": 5, "disagree": 0}, "on_each_pair's_order": {"agree": 8, "disagree": 2}, "mean_difference": -72.3, "mean_absolute_difference_as_percent_of_the_mean_size": 115.7, "mean_absolute_difference_in_changes_between_members_as_percent_of_their_mean_size": 43.9}}}, {"quantity": "the brookite phase's energy over the rutile one's, in meV per formula unit", "methods_and_checks": [{"for": ["n = 0"], "about": "DFT in VASP at 0 K, in small ordered cells, from structures that the learned potential PET-MAD proposed. Each functional has its own relaxations, but for HSE06, which is on the r²SCAN+rVV10 structures. Of the checks against measurements that bear on such cells, r²SCAN+rVV10 passed none and missed 1, as the members' records say. Every method here puts undoped anatase, brookite and α-PbO₂-type TiO₂ below rutile, though all three are measured to lie above it."}, {"for": ["n = 1 in 16 formula units, Ti₁₅CaO₃₁", "n = 1 in 8 formula units, Ti₇CaO₁₅", "n = 2 in 8 formula units, Ti₆Ca₂O₁₄"], "about": "DFT in VASP at 0 K, in small ordered cells, from structures that the learned potential PET-MAD proposed. Each functional has its own relaxations, but for HSE06, which is on the r²SCAN+rVV10 structures. Of the checks against measurements that bear on such cells, r²SCAN+rVV10 passed none and missed 1, as the members' records say. A doped cell is one arrangement in one shape of cell, either of which can decide the sign of a change. Every method here puts undoped anatase, brookite and α-PbO₂-type TiO₂ below rutile, though all three are measured to lie above it."}], "members": [{"member": "n = 0", "r²SCAN+rVV10": -15.7, "PBEsol": -41.3, "LDA": -31.4, "HSE06": -40.8}, {"member": "n = 1 in 16 formula units, Ti₁₅CaO₃₁", "note": "The rutile cell ends in another form in PBEsol than in r²SCAN+rVV10 and the LDA, so their values are for different structures, in which some distances differ by about 1.2 Å or more, even at one volume. ", "r²SCAN+rVV10": -37.4, "PBEsol": -63.7, "LDA": -50.4, "HSE06": -72.4}, {"member": "n = 1 in 8 formula units, Ti₇CaO₁₅", "note": "The rutile cell ends in another form in the LDA than in r²SCAN+rVV10 and PBEsol, so their values are for different structures, in which some distances differ by about 1.1 Å or more, even at one volume. The brookite cell ends in another form in PBEsol than in r²SCAN+rVV10 and the LDA, so their values are for different structures, in which some distances differ by about 1.2 Å or more, even at one volume. The brookite cell is partly rebuilt, since in r²SCAN+rVV10, PBEsol and the LDA its framework has 1 bond that the ideal phase lacks. HSE06's energy for the brookite cell isn't for the form that r²SCAN+rVV10 kept, but for another of that functional's relaxed forms, which HSE06 puts 18 meV per formula unit lower. ", "r²SCAN+rVV10": -38.4, "PBEsol": -44.9, "LDA": -50.8, "HSE06": -61.8}, {"member": "n = 2 in 8 formula units, Ti₆Ca₂O₁₄", "note": "As the cell repeats, its added Ca atoms form endless sheets of sites under 4.7 Å apart. From some starts the learned potential relaxed the rutile cell into another structure, which it put about 171 meV per formula unit lower, so that cell is probably only metastable. The rutile cell is partly rebuilt, since its framework has 2 bonds that the ideal phase lacks. From some starts the learned potential relaxed the brookite cell into another structure, which it put about 81 meV per formula unit lower, so that cell is probably only metastable. The brookite cell is partly rebuilt, since its framework has 5 bonds that the ideal phase lacks.", "r²SCAN+rVV10": -139.1, "PBEsol": -122.6, "LDA": -142.3}]}, {"quantity": "the α-PbO₂-type phase's energy over the rutile one's, in meV per formula unit", "methods_and_checks": [{"for": ["n = 0"], "about": "DFT in VASP at 0 K, in small ordered cells, from structures that the learned potential PET-MAD proposed. Each functional has its own relaxations, but for HSE06, which is on the r²SCAN+rVV10 structures. Of the checks against measurements that bear on such cells, r²SCAN+rVV10 passed none and missed 1, as the members' records say. Every method here puts undoped anatase, brookite and α-PbO₂-type TiO₂ below rutile, though all three are measured to lie above it."}, {"for": ["n = 1 in 16 formula units, Ti₁₅CaO₃₁", "n = 1 in 12 formula units, Ti₁₁CaO₂₃", "n = 1 in 8 formula units, Ti₇CaO₁₅", "n = 2 in 8 formula units, Ti₆Ca₂O₁₄"], "about": "DFT in VASP at 0 K, in small ordered cells, from structures that the learned potential PET-MAD proposed. Each functional has its own relaxations, but for HSE06, which is on the r²SCAN+rVV10 structures. Of the checks against measurements that bear on such cells, r²SCAN+rVV10 passed none and missed 1, as the members' records say. A doped cell is one arrangement in one shape of cell, either of which can decide the sign of a change. Every method here puts undoped anatase, brookite and α-PbO₂-type TiO₂ below rutile, though all three are measured to lie above it."}], "members": [{"member": "n = 0", "r²SCAN+rVV10": -26.6, "PBEsol": -22.4, "LDA": -28.5, "HSE06": -6.2}, {"member": "n = 1 in 16 formula units, Ti₁₅CaO₃₁", "note": "The rutile cell ends in another form in PBEsol than in r²SCAN+rVV10 and the LDA, so their values are for different structures, in which some distances differ by about 1.2 Å or more, even at one volume. The α-PbO₂-type cell is partly rebuilt, since its framework has 2 bonds that the ideal phase lacks.", "r²SCAN+rVV10": -47.2, "PBEsol": -37.0, "LDA": -48.5, "HSE06": -24.1}, {"member": "n = 1 in 12 formula units, Ti₁₁CaO₂₃", "note": "The rutile cell is partly rebuilt, since its framework has 2 bonds that the ideal phase lacks. The α-PbO₂-type cell is partly rebuilt, since its framework has 2 bonds that the ideal phase lacks.", "r²SCAN+rVV10": -47.2, "PBEsol": -45.8, "LDA": -47.9, "HSE06": -41.4}, {"member": "n = 1 in 8 formula units, Ti₇CaO₁₅", "note": "The rutile cell ends in another form in the LDA than in r²SCAN+rVV10 and PBEsol, so their values are for different structures, in which some distances differ by about 1.1 Å or more, even at one volume. The α-PbO₂-type cell is partly rebuilt, since its framework has 5 bonds that the ideal phase lacks.", "r²SCAN+rVV10": -88.9, "PBEsol": -51.2, "LDA": -87.2, "HSE06": -31.2}, {"member": "n = 2 in 8 formula units, Ti₆Ca₂O₁₄", "note": "As the cell repeats, its added Ca atoms form endless sheets of sites under 4.7 Å apart. From some starts the learned potential relaxed the rutile cell into another structure, which it put about 171 meV per formula unit lower, so that cell is probably only metastable. The rutile cell is partly rebuilt, since its framework has 2 bonds that the ideal phase lacks. From some starts the learned potential relaxed the α-PbO₂-type cell into another structure, which it put about 158 meV per formula unit lower, so that cell is probably only metastable. The α-PbO₂-type cell is partly rebuilt, since its framework has 5 bonds that the ideal phase lacks.", "r²SCAN+rVV10": -123.3, "PBEsol": -80.7, "LDA": -115.1, "HSE06": -63.8}], "agreement": {"margin": 1.5, "all methods": {"on_each_member's_sign": {"agree": 5, "disagree": 0}, "on_each_pair's_order": {"agree": 8, "disagree": 1, "too_close_to_tell": 1}}, "PBEsol against r²SCAN+rVV10": {"on_each_member's_sign": {"agree": 5, "disagree": 0}, "on_each_pair's_order": {"agree": 9, "disagree": 0, "too_close_to_tell": 1}, "mean_difference": 19.2, "mean_absolute_difference_as_percent_of_the_mean_size": 28.8, "mean_absolute_difference_in_changes_between_members_as_percent_of_their_mean_size": 49.3}, "LDA against r²SCAN+rVV10": {"on_each_member's_sign": {"agree": 5, "disagree": 0}, "on_each_pair's_order": {"agree": 9, "disagree": 0, "too_close_to_tell": 1}, "mean_difference": 1.2, "mean_absolute_difference_as_percent_of_the_mean_size": 4.1, "mean_absolute_difference_in_changes_between_members_as_percent_of_their_mean_size": 9.9}, "HSE06 against r²SCAN+rVV10": {"on_each_member's_sign": {"agree": 5, "disagree": 0}, "on_each_pair's_order": {"agree": 8, "disagree": 1, "too_close_to_tell": 1}, "mean_difference": 33.3, "mean_absolute_difference_as_percent_of_the_mean_size": 50.0, "mean_absolute_difference_in_changes_between_members_as_percent_of_their_mean_size": 61.5}}}]}